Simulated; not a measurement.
{"formula": "CuMn2InSe4", "space_group": "I-42m", "property": "lattice thermal conductivity", "of": {"temperature_K": 600}, "method": {"name": "the phonons' Boltzmann equation with three-phonon, four-phonon and isotope scattering but none by spins, and wave-like tunnelling between branches, on forces from r²SCAN+rVV10", "program": "The DFT code, phono3py 4.13 and FourPhonon 1.3, with our own scripts for the force constants", "known_error": "In our tests near 300 K, some in PBEsol, crystals that were too anharmonic for this method or had imaginary modes came out at 0.3 to 4 times the measured value."}, "notes": ["The crystal is taken as perfectly ordered, and any mixing of its elements on one kind of site, as in a solid solution, would usually lower the conductivity, and greatly if their masses differ widely.", "The forces are those of the antiferromagnetic state that was calculated, at 0 K. Heat that the spins carry is left out, and so is their scattering of phonons. That scattering would lower the lattice's part, above all where the spins are disordered. In our test at 300 K, MnF₂, MnO and MnTe, and NiO and Fe₂O₃ with a U, came out at 0.7 to 1.4 times their measured conductivities, but Cr₂O₃ at 3.4 times.", "Wavevectors q are in the reciprocal axes of the conventional cell.", "The remaining notes are on the crystal's structure and ground state.", "Without a U, the gap in r²SCAN+rVV10 of a compound with moments on an open d shell can be several times too narrow.", "r²SCAN+rVV10 can choose the wrong magnetic order, or give one to a crystal that really has none."], "caution": "Some of these results are doubtful; see the notes after them.", "values": {"conductivity_W_per_m_K": null}, "structure": {"cell": {"a": 5.783, "c": 11.627}, "sites": [["Cu", "2a", 0, 0, 0], ["Mn", "4d", 0, 0.5, 0.25], ["In", "2b", 0, 0, 0.5], ["Se", "8i", 0.2359, 0.2359, 0.1246]], "relaxed_in": "r²SCAN+rVV10", "starting_structure": "a calculated one from the Alexandria database"}, "ground_state": {"method": "r²SCAN+rVV10", "program": "dft", "energy_above_hull_meV_per_atom": 17, "magnetic_order": "antiferromagnetic"}, "notes_on_the_results": {"notes": ["Those differ slightly, which adds to the error of any difference between the runs, and can by itself fail a check.", "The conductivity isn't settled, since in displacements as large as thermal motion's at 600 K the cubic forces are 32.6% of the harmonic ones, and we trust force constants of the lattice at rest only up to 30%. Its phonons' widths are on average 5.6% of their frequencies. The fitted force constants give no imaginary phonon.", "The solution itself came to 2.31 W/(m K), as a mean over directions. That and the figures below may be far off, and count as no values. In our tests, crystals that were too anharmonic mostly came out at 0.4 to 0.9 times their measured conductivities, but CuI at 4 times. The force constants were fitted to the forces in 140 randomly displaced supercells, with Born charges found by perturbation theory with PBEsol+U, on the crystal as relaxed in that, with a U of 3.9 eV on Mn.", "By direction, the solution came to 2.32 W/(m K) in the plane of a and b, and 2.28 along c.", "The heat capacity is 1.68 MJ/(m³ K). In displacements as large as classical thermal motion's, the cubic forces are 33% of the harmonic ones. The strongest bonds set that figure, which says little of a loosely held atom. Over all the modes, most of which carry little heat, the phonons' widths are on average 5.6% of their frequencies, and would be 3.0% without four-phonon scattering. Four-phonon collisions make 32% of the scattering of those that carry the heat.", "Half of the heat is carried by phonons below 30 cm⁻¹, and nine tenths below 72, in a spectrum that reaches 243. Half is carried by free paths of over 49 nm, in modes that hold 0.62% of the heat capacity. Half is carried by phonons that are faster than 2.0 km/s, and half by those that live longer than 24 ps. These medians follow whichever modes still carry the heat, so more scattering can raise them.", "By frequency, 30% of the heat is carried below 20 cm⁻¹, and from there, in steps of 10 cm⁻¹, the shares are 21, 19, 11, 5, 4, 2, 2 and 2%, with 5% above 100. By branch, counted from the lowest at each wavevector, the first 6 carry 30, 30, 22, 1, 1 and 2%, and the other 18 together 13%.", "These are the 8 modes with the largest shares of the heat on this mesh of 1,210 wavevectors, each with its number of equivalent wavevectors, its frequency, speed and lifetime, and their joint share: branch 3 at q = (1/11, 0, 0), ×4, 20 cm⁻¹, 3.7 km/s, 63 ps, 5.1%; branch 3 at q = (1/11, 0, 1/5), ×8, 31 cm⁻¹, 3.9 km/s, 25 ps, 4.1%; branch 2 at q = (1/11, 0, 0), ×4, 11 cm⁻¹, 2.1 km/s, 160 ps, 4.1%; branch 1 at q = (1/11, 0, 0), ×4, 11 cm⁻¹, 2.0 km/s, 160 ps, 3.8%; branch 2 at q = (1/11, 0, 1/5), ×8, 18 cm⁻¹, 2.2 km/s, 59 ps, 3.1%; branch 3 at q = (0, 0, 1/5), ×2, 22 cm⁻¹, 3.8 km/s, 53 ps, 2.5%; branch 3 at q = (1/11, 1/11, 0), ×4, 30 cm⁻¹, 3.9 km/s, 32 ps, 2.5%; branch 1 at q = (1/11, 0, 1/5), ×8, 11 cm⁻¹, 1.5 km/s, 92 ps, 2.1%. The modes nearest Γ also stand for the longer waves that the mesh misses, so their shares, and those of the lowest frequencies, depend on the mesh. The four-phonon rates are sampled at random, so the lifetime and share of a mode that is scattered mostly that way can be far off.", "It would be 50% higher without four-phonon scattering, the same with one isotope of each element, and the same by relaxation times, which treat every collision as resisting the flow. Tunnelling between modes gives 8% of it, or 0.18 W/(m K), which is left out of the shares of the heat above. Our own correction for the longest sound waves, which phono3py's mesh samples poorly, gives 13% of the conductivity. In grains of 100 nm, whose walls scatter every phonon, it is 1.51 W/(m K), or 65% as much. That includes 0.19 W/(m K) of tunnelling, which was calculated again with the walls' scattering added to the modes' widths. Of the heat in those grains, tunnelling aside, half is carried below 37 cm⁻¹ and nine tenths below 90, and the lowest three branches carry 73%. Tunnelling isn't calculated again for the mean values without four-phonon scattering and with one isotope of each element, but is held at 0.18 W/(m K).", "By the fitted force constants, the lowest optical mode at Γ is 56 cm⁻¹, moving the atoms mostly perpendicular to c, with 44% of its kinetic energy on Se, 25% on Mn and 25% on Cu; and the lowest mode of the waves that double the cell, at q = (1/2, 1/2, 0), is 38 cm⁻¹, with 46% of its kinetic energy on Se, 20% on In, 20% on Cu and 14% on Mn. Under 40 cm⁻¹ the fit can be off by tens of cm⁻¹, and can hide a weak instability. A mode can be low because its atoms are heavy, so these shares needn't show which atom is held most loosely.", "At 600 K its phonons are strongly damped. Heat then also shifts their frequencies, which is left out, and can change the value by a third or more.", "A separate calculation of its harmonic spectrum, by frozen waves, found no imaginary mode at its own wavevectors."]}, "run_times": {"this_property": ["Drawing of randomly displaced supercells: 1 s on 4 vCPUs (AMD EPYC).", "r²SCAN+rVV10 single point, 144 runs (spin-polarised): from 12 s (24 atoms, 12 k-points) to 61 s (40 atoms, 16 k-points) on 16 vCPUs, summing to 60 min.", "PBEsol+U single point, 3 runs (8 atoms, spin-polarised): from 13 s (75 k-points) to 22 s (256 k-points) on 4 vCPUs (AMD EPYC), summing to 55 s.", "PBEsol+U relaxation (8 atoms, 5×5×5 k-mesh, spin-polarised, 5 steps): 29 s on 4 vCPUs (AMD EPYC).", "PBEsol+U single point with band energies (8 atoms, 200 k-points, bands at 97 k-points, spin-polarised): 21 s on 16 vCPUs (AMD EPYC).", "PBEsol+U single point with band energies (8 atoms, 200 k-points, bands at 3 k-points, spin-polarised): 19 s on 4 vCPUs (AMD EPYC).", "PBEsol+U DFPT permittivity and Born charges with their ground state (8 atoms, 200 k-points, 800-point k-mesh for the field's response in a reduced basis, spin-polarised): 6.2 min on 16 vCPUs (AMD EPYC).", "PBEsol+U DFPT permittivity and Born charges with their ground state (8 atoms, 800 k-points, further k-points of its own for the field's response, spin-polarised): 2.4 min on 16 vCPUs (AMD EPYC).", "phono3py and FourPhonon, phonon Boltzmann transport with three-phonon scattering and randomly sampled four-phonon processes, after a fit of force constants to given forces (8 atoms, 1,210 three-phonon q-points): 3.2 min on 16 vCPUs (AMD EPYC).", "Together these used 19 vCPU-hours."]}}